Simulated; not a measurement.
{"material": "amorphous Sc₀.₆Zr₀.₄O₁.₇ on monolayer MoS₂", "family": "amorphous insulators on monolayer channels", "design": {"channel": "MoS2", "host": "Sc", "guest": "Zr", "share": 0.4, "nitrogen": 0}, "what": "one periodic stack of amorphous Sc₀.₆Zr₀.₄O₁.₇ and monolayer MoS₂, with two interfaces", "formula": "Mo12Sc26Zr17H8O77S24", "method": "A stack is periodic, with one perfect trigonal prismatic sheet of 12 formula units between the two faces of a film of the insulator. The film was melted and quenched alone by the learned potential PET-MAD, with every mass set to 25 u, and four hydrogens on each face, which extra anions balance (two H₂O in an oxide). Restraints kept it within 21 Å, the anions apart, and each hydrogen on an anion near its face. That potential, with D3's dispersion, laid the sheet on the film and set the stack's height. Then r²SCAN+rVV10 relaxed its atoms for up to about eight steps at Γ, and r²SCAN at one other k-point lined up the sheet and the film's middle by the potentials at their atoms. The insulator's edges are medians over 6 cells of the glass alone, which PET-MAD quenched and r²SCAN relaxed. They are from PBE0 with 1/ε∞ of exact exchange, in one snapshot of PET-MAD's zero-point and 300 K vibrations. The sheet is cut from the 2H crystal, as r²SCAN+rVV10 relaxes that. Its edges are the free sheet's in HSE06, each moved as spin–orbit coupling moves r²SCAN's. The code is our DFT code, but for the crystal, the spin–orbit shifts and the glass's ε∞, which are VASP's.", "check_against_measurements": {"summary": "This method failed its check, against 20 barriers for holes by photoemission on MoS₂ and WS₂ of one or more layers. A change of insulator was 1.31 eV off (root mean square), where 0.5 was allowed and predicting no change gives 1.28. The values were 1.0 eV off, and the worst, one each of TiO₂ and ZnO, 2.5 eV. Three changes of channel on silica were 0.95 eV off, against 0.57. Six conduction edges by internal photoemission were from 0.4 eV too low to 1.4 eV too high. These figures are from before hydrogen was tethered to the anions in the melt. The channel's gap, which the barrier for electrons subtracts, is unchecked, as are the density, the permittivity and the bonds.", "properties": {}}, "caveats": ["The barriers rest on the dipoles of the film's faces, which the potential and the assumed amount of hydrogen set, and the standard errors leave that out. The potential feels no long-range field, and nothing keeps a film unpolarised. So a stack's barriers are for the film's middle, between faces whose own can differ by 2 eV. An insulator that is grown on a sheet may meet it quite differently, and its screening of the sheet's gap isn't included.", "A stack has a gap if r²SCAN gives it over 0.3 eV at its one k-point. The others are averaged in, and the mean is unsound if they are the majority.", "By our own rule, a cell is partly crystallised if its cations' strongest Bragg peak is over half a perfect crystal's. Glassy ones have 0.15 to 0.4 of it, and some lie between.", "The hybrid's gaps of these glasses can miss those of real films by about 2 eV either way. Silica's is 9.9 eV against a measured 8.9 (Afanas'ev and Stesmans, 2000).", "The quick quench leaves defects in some films, such as molecules of water, or silicon with under four anions."], "this_stack": {"electron_barrier_ev": 2.093, "hole_barrier_ev": 1.455, "r2scan_gap_at_one_k_point_ev": 2.132}, "mean_of_all_stacks": {"electron_barrier_ev": 2.392, "hole_barrier_ev": 1.156, "percent_with_a_gap": 100.0}, "partly_crystallised": false, "strongest_bragg_peak_of_the_cations": 0.347, "closest_pair_across_without_hydrogen": {"atoms": "S–O", "angstrom": 3.04}, "hydrogens_on_no_anion": 0, "oxygens_with_two_or_more_hydrogens": 0, "quench_ps": 14.7, "structure_from_learned_potential": {"lattice_angstrom": [[11.0, 0.0, 0.0], [-5.5, 9.526, 0.0], [0.0, 0.0, 25.333]], "sites_fractional": [["Mo", 0.1607, 0.6712, 0.0607], ["S", 0.8264, 0.3393, 0.0005], ["S", 0.8266, 0.3379, 0.1225], ["Mo", 0.3274, 0.0041, 0.0605], ["S", 0.9937, 0.6706, 0.9995], ["S", 0.9942, 0.6719, 0.1222], ["Mo", 0.162, 0.1712, 0.0607], ["S", 0.827, 0.8376, 0.9989], ["S", 0.8243, 0.8362, 0.1208], ["Mo", 0.3272, 0.5046, 0.0602], ["S", 0.9947, 0.1712, 0.0], ["S", 0.9936, 0.1703, 0.1218], ["Mo", 0.4932, 0.8373, 0.0601], ["S", 0.1599, 0.5046, 0.9994], ["S", 0.1614, 0.5052, 0.1221], ["Mo", 0.4941, 0.3379, 0.0603], ["S", 0.1611, 0.0044, 0.9993], ["S", 0.1613, 0.0046, 0.1219], ["Mo", 0.6591, 0.67, 0.0597], ["S", 0.3276, 0.338, 0.9991], ["S", 0.328, 0.3388, 0.1217], ["Mo", 0.8258, 0.0035, 0.0603], ["S", 0.4927, 0.6709, 0.9986], ["S", 0.4937, 0.6712, 0.1212], ["Mo", 0.6597, 0.1709, 0.0608], ["S", 0.3264, 0.8373, 0.9991], ["S", 0.3277, 0.8382, 0.1218], ["Mo", 0.8267, 0.5052, 0.0612], ["S", 0.4937, 0.1707, 0.9992], ["S", 0.4932, 0.1714, 0.122], ["Mo", 0.9936, 0.8374, 0.0605], ["S", 0.661, 0.5038, 0.9989], ["S", 0.6594, 0.5051, 0.1217], ["Mo", 0.9939, 0.3385, 0.061], ["S", 0.66, 0.0049, 0.9988], ["S", 0.6596, 0.0035, 0.1218], ["O", 0.5516, 0.2525, 0.3906], ["Sc", 0.8276, 0.204, 0.6376], ["O", 0.3112, 0.1742, 0.835], ["Zr", 0.6748, 0.9151, 0.4466], ["Sc", 0.0167, 0.5754, 0.6212], ["O", 0.6302, 0.4375, 0.67], ["Sc", 0.3444, 0.8134, 0.4405], ["Zr", 0.2349, 0.2773, 0.3459], ["O", 0.3292, 0.4839, 0.5205], ["O", 0.0894, 0.3306, 0.4654], ["Sc", 0.8722, 0.82, 0.4065], ["Sc", 0.4789, 0.4307, 0.7169], ["O", 0.4918, 0.7559, 0.3105], ["O", 0.4851, 0.8435, 0.5064], ["Sc", 0.9968, 0.8509, 0.6595], ["O", 0.6147, 0.4393, 0.4723], ["O", 0.7566, 0.0132, 0.6], ["Zr", 0.1126, 0.3936, 0.5429], ["O", 0.4635, 0.0252, 0.6874], ["O", 0.2942, 0.1948, 0.5202], ["O", 0.275, 0.4363, 0.7109], ["O", 0.6798, 0.4949, 0.7695], ["O", 0.2268, 0.3826, 0.6105], ["O", 0.529, 0.9639, 0.405], ["O", 0.9576, 0.3793, 0.5944], ["Sc", 0.7118, 0.3558, 0.526], ["O", 0.2693, 0.9094, 0.3893], ["O", 0.0742, 0.3251, 0.3649], ["Sc", 0.2659, 0.0668, 0.7644], ["O", 0.0797, 0.0221, 0.6117], ["Zr", 0.0706, 0.3768, 0.7462], ["O", 0.4007, 0.4582, 0.3355], ["Zr", 0.7754, 0.2568, 0.8387], ["Sc", 0.3846, 0.365, 0.5706], ["O", 0.8866, 0.2558, 0.8969], ["O", 0.4337, 0.2414, 0.7419], ["O", 0.1808, 0.6389, 0.404], ["Sc", 0.0944, 0.7414, 0.3611], ["O", 0.9993, 0.8579, 0.349], ["O", 0.0306, 0.2158, 0.7903], ["Zr", 0.4032, 0.6262, 0.7698], ["O", 0.8259, 0.376, 0.4515], ["O", 0.5783, 0.1639, 0.803], ["O", 0.7919, 0.0297, 0.2802], ["O", 0.8545, 0.8861, 0.8088], ["O", 0.0216, 0.1755, 0.5437], ["O", 0.1673, 0.8204, 0.2868], ["O", 0.5753, 0.3737, 0.5749], ["Sc", 0.6715, 0.1771, 0.4281], ["Sc", 0.8075, 0.716, 0.7707], ["Zr", 0.3581, 0.5873, 0.6447], ["O", 0.7215, 0.8084, 0.5002], ["O", 0.9661, 0.6812, 0.7673], ["Zr", 0.7145, 0.5765, 0.608], ["Zr", 0.0361, 0.7054, 0.5066], ["Sc", 0.4428, 0.2565, 0.4597], ["Zr", 0.5338, 0.6513, 0.3605], ["O", 0.8063, 0.7925, 0.6079], ["O", 0.4882, 0.8081, 0.621], ["O", 0.1035, 0.0508, 0.7213], ["Sc", 0.8166, 0.4658, 0.7216], ["Zr", 0.1587, 0.7144, 0.7511], ["O", 0.9604, 0.9099, 0.2271], ["O", 0.8897, 0.375, 0.781], ["O", 0.3629, 0.2579, 0.6436], ["Sc", 0.7452, 0.4905, 0.4095], ["Sc", 0.677, 0.851, 0.6558], ["O", 0.7049, 0.9943, 0.7123], ["O", 0.726, 0.2719, 0.6868], ["O", 0.8373, 0.8426, 0.7073], ["O", 0.3321, 0.7193, 0.7057], ["O", 0.6735, 0.3592, 0.8734], ["O", 0.2977, 0.1432, 0.3078], ["O", 0.7418, 0.0588, 0.811], ["O", 0.8521, 0.5608, 0.5561], ["O", 0.9857, 0.2153, 0.6868], ["O", 0.0667, 0.1324, 0.3038], ["O", 0.5454, 0.1667, 0.4942], ["Zr", 0.4071, 0.0772, 0.3471], ["O", 0.7204, 0.8706, 0.373], ["Sc", 0.6119, 0.958, 0.3207], ["O", 0.4866, 0.696, 0.4328], ["O", 0.232, 0.8586, 0.4946], ["O", 0.1019, 0.7874, 0.5871], ["Sc", 0.9108, 0.1106, 0.3501], ["Zr", 0.5392, 0.2202, 0.6457], ["O", 0.4498, 0.481, 0.7962], ["Sc", 0.0952, 0.9729, 0.284], ["Sc", 0.5218, 0.3302, 0.8145], ["O", 0.7671, 0.1579, 0.3666], ["O", 0.5202, 0.5816, 0.5956], ["Zr", 0.0322, 0.4398, 0.4192], ["Sc", 0.0988, 0.1458, 0.4722], ["O", 0.5049, 0.8167, 0.7977], ["Zr", 0.3256, 0.8511, 0.6371], ["O", 0.3961, 0.0217, 0.5893], ["O", 0.5324, 0.6469, 0.7013], ["O", 0.8799, 0.6244, 0.6601], ["O", 0.6737, 0.2104, 0.5893], ["Sc", 0.155, 0.1958, 0.6579], ["Zr", 0.5389, 0.991, 0.7596], ["Sc", 0.209, 0.9941, 0.5515], ["O", 0.4932, 0.0294, 0.293], ["O", 0.0781, 0.5476, 0.5026], ["O", 0.2619, 0.209, 0.4158], ["Sc", 0.5007, 0.6694, 0.5153], ["O", 0.0299, 0.9337, 0.5069], ["O", 0.7067, 0.6286, 0.3766], ["O", 0.7319, 0.0883, 0.4888], ["O", 0.922, 0.5108, 0.3562], ["O", 0.9339, 0.6787, 0.4359], ["O", 0.9268, 0.0291, 0.4262], ["O", 0.2222, 0.6334, 0.6081], ["O", 0.1635, 0.827, 0.6853], ["Sc", 0.8901, 0.9615, 0.5561], ["Zr", 0.8948, 0.0305, 0.7549], ["Sc", 0.5827, 0.0282, 0.5474], ["O", 0.3058, 0.9087, 0.7789], ["O", 0.0315, 0.5189, 0.6988], ["O", 0.1976, 0.5647, 0.7892], ["H", 0.9214, 0.8199, 0.2103], ["H", 0.2483, 0.8234, 0.2708], ["H", 0.8998, 0.4561, 0.3243], ["H", 0.8286, 0.9876, 0.256], ["H", 0.2465, 0.2026, 0.8477], ["H", 0.9394, 0.2356, 0.922], ["H", 0.7015, 0.4139, 0.9054], ["H", 0.7251, 0.9842, 0.8353]]}, "structure_after_r2scan": {"lattice_angstrom": [[11.0, 0.0, 0.0], [-5.5, 9.526, 0.0], [0.0, 0.0, 25.333]], "sites_fractional": [["Mo", 0.0983, 0.6807, 0.0788], ["S", 0.7648, 0.347, 0.0168], ["S", 0.7637, 0.3469, 0.1403], ["Mo", 0.2649, 0.014, 0.0784], ["S", 0.9317, 0.681, 0.0171], ["S", 0.9309, 0.68, 0.1402], ["Mo", 0.0987, 0.1809, 0.0789], ["S", 0.765, 0.8479, 0.0166], ["S", 0.7628, 0.8465, 0.1399], ["Mo", 0.2647, 0.5142, 0.0786], ["S", 0.9314, 0.1806, 0.0181], ["S", 0.9306, 0.1804, 0.1404], ["Mo", 0.4316, 0.8474, 0.0785], ["S", 0.0979, 0.514, 0.0171], ["S", 0.0987, 0.5143, 0.1405], ["Mo", 0.4311, 0.3469, 0.0782], ["S", 0.0978, 0.014, 0.0171], ["S", 0.0986, 0.0144, 0.1403], ["Mo", 0.5977, 0.6807, 0.0779], ["S", 0.2642, 0.3473, 0.0169], ["S", 0.2655, 0.3479, 0.1403], ["Mo", 0.7635, 0.0133, 0.0787], ["S", 0.4306, 0.6805, 0.0166], ["S", 0.4319, 0.6809, 0.1402], ["Mo", 0.5976, 0.1804, 0.0785], ["S", 0.2646, 0.8471, 0.017], ["S", 0.2653, 0.8476, 0.1404], ["Mo", 0.7646, 0.5137, 0.0784], ["S", 0.4311, 0.1802, 0.0167], ["S", 0.4312, 0.1808, 0.1401], ["Mo", 0.9308, 0.8474, 0.0788], ["S", 0.5981, 0.5135, 0.0166], ["S", 0.5975, 0.5141, 0.1397], ["Mo", 0.9313, 0.3481, 0.0789], ["S", 0.5978, 0.014, 0.0167], ["S", 0.5974, 0.0139, 0.1404], ["O", 0.5707, 0.26, 0.3883], ["Sc", 0.8408, 0.1932, 0.6345], ["O", 0.323, 0.1599, 0.8133], ["Zr", 0.6976, 0.9237, 0.4415], ["Sc", 0.0301, 0.5644, 0.6144], ["O", 0.6481, 0.4414, 0.6649], ["Sc", 0.3616, 0.7971, 0.4341], ["Zr", 0.2583, 0.2773, 0.338], ["O", 0.3458, 0.4711, 0.5114], ["O", 0.0966, 0.3236, 0.4602], ["Sc", 0.8919, 0.8216, 0.4118], ["Sc", 0.4847, 0.4204, 0.7059], ["O", 0.5226, 0.7582, 0.2978], ["O", 0.5134, 0.8234, 0.4992], ["Sc", 0.0179, 0.847, 0.6525], ["O", 0.6089, 0.4643, 0.4687], ["O", 0.7791, 0.0039, 0.5941], ["Zr", 0.1305, 0.3905, 0.5367], ["O", 0.4772, 0.0238, 0.6855], ["O", 0.3091, 0.1904, 0.5156], ["O", 0.2959, 0.4425, 0.7019], ["O", 0.7065, 0.4951, 0.7651], ["O", 0.2496, 0.3847, 0.6033], ["O", 0.5511, 0.968, 0.4002], ["O", 0.9682, 0.3671, 0.589], ["Sc", 0.7332, 0.3344, 0.5282], ["O", 0.2897, 0.8912, 0.3821], ["O", 0.1029, 0.3267, 0.3583], ["Sc", 0.2979, 0.0539, 0.7431], ["O", 0.0972, 0.0148, 0.6032], ["Zr", 0.0933, 0.3777, 0.7399], ["O", 0.4294, 0.4577, 0.3277], ["Zr", 0.7945, 0.2578, 0.8332], ["Sc", 0.4067, 0.3634, 0.5644], ["O", 0.8942, 0.2632, 0.8967], ["O", 0.4727, 0.2412, 0.7286], ["O", 0.1789, 0.62, 0.4034], ["Sc", 0.0989, 0.7303, 0.3608], ["O", 0.0288, 0.8701, 0.3549], ["O", 0.0587, 0.2182, 0.7834], ["Zr", 0.4252, 0.6232, 0.7608], ["O", 0.8316, 0.3786, 0.4528], ["O", 0.5994, 0.1588, 0.7977], ["O", 0.8112, 0.0548, 0.2783], ["O", 0.8776, 0.8888, 0.8021], ["O", 0.0427, 0.1722, 0.5397], ["O", 0.1493, 0.7901, 0.2826], ["O", 0.5957, 0.3636, 0.5724], ["Sc", 0.6824, 0.1789, 0.4284], ["Sc", 0.8292, 0.716, 0.7647], ["Zr", 0.3815, 0.5904, 0.6356], ["O", 0.7502, 0.801, 0.486], ["O", 0.9907, 0.6847, 0.7634], ["Zr", 0.7327, 0.5724, 0.602], ["Zr", 0.0554, 0.6993, 0.503], ["Sc", 0.4605, 0.2689, 0.4551], ["Zr", 0.5637, 0.6547, 0.3492], ["O", 0.8268, 0.7881, 0.6009], ["O", 0.5112, 0.8206, 0.6147], ["O", 0.1265, 0.0552, 0.7117], ["Sc", 0.8392, 0.4671, 0.7173], ["Zr", 0.1805, 0.7127, 0.7474], ["O", 0.9275, 0.8868, 0.241], ["O", 0.9142, 0.3751, 0.776], ["O", 0.3785, 0.2593, 0.6391], ["Sc", 0.7528, 0.4921, 0.4094], ["Sc", 0.7, 0.8463, 0.6507], ["O", 0.7328, 0.0004, 0.7046], ["O", 0.7471, 0.2754, 0.6819], ["O", 0.8599, 0.8428, 0.701], ["O", 0.3513, 0.7187, 0.6994], ["O", 0.6885, 0.3593, 0.8652], ["O", 0.3099, 0.1303, 0.3043], ["O", 0.7673, 0.0617, 0.8051], ["O", 0.8706, 0.5525, 0.5527], ["O", 0.0072, 0.2164, 0.6808], ["O", 0.0833, 0.1282, 0.2994], ["O", 0.5599, 0.1798, 0.4905], ["Zr", 0.4235, 0.0749, 0.3465], ["O", 0.7423, 0.8829, 0.3667], ["Sc", 0.6256, 0.9533, 0.3149], ["O", 0.4995, 0.6899, 0.4193], ["O", 0.2553, 0.8488, 0.4908], ["O", 0.122, 0.7842, 0.5855], ["Sc", 0.9315, 0.1095, 0.348], ["Zr", 0.5564, 0.2187, 0.6431], ["O", 0.4655, 0.4695, 0.7846], ["Sc", 0.1003, 0.9602, 0.2846], ["Sc", 0.5404, 0.3262, 0.8045], ["O", 0.8234, 0.1889, 0.3794], ["O", 0.5412, 0.5796, 0.586], ["Zr", 0.0277, 0.4156, 0.4102], ["Sc", 0.1204, 0.1487, 0.4664], ["O", 0.5377, 0.8107, 0.7885], ["Zr", 0.3366, 0.8469, 0.6337], ["O", 0.4095, 0.0143, 0.5858], ["O", 0.5541, 0.6478, 0.6916], ["O", 0.9006, 0.6225, 0.655], ["O", 0.6825, 0.1857, 0.5879], ["Sc", 0.1663, 0.1907, 0.6467], ["Zr", 0.5627, 0.9876, 0.7546], ["Sc", 0.2341, 0.9904, 0.5435], ["O", 0.5134, 0.0356, 0.2921], ["O", 0.0911, 0.5417, 0.504], ["O", 0.2788, 0.2095, 0.4097], ["Sc", 0.5298, 0.6424, 0.4951], ["O", 0.0499, 0.925, 0.4994], ["O", 0.735, 0.639, 0.3735], ["O", 0.7389, 0.0835, 0.4902], ["O", 0.922, 0.5028, 0.3536], ["O", 0.9499, 0.6744, 0.4342], ["O", 0.9415, 0.0307, 0.4262], ["O", 0.2402, 0.6322, 0.6037], ["O", 0.1919, 0.8488, 0.6861], ["Sc", 0.9141, 0.9562, 0.5487], ["Zr", 0.9226, 0.033, 0.7482], ["Sc", 0.5981, 0.992, 0.5518], ["O", 0.3358, 0.9014, 0.775], ["O", 0.0545, 0.5233, 0.6938], ["O", 0.2223, 0.5642, 0.7834], ["H", 0.8941, 0.7961, 0.2245], ["H", 0.2278, 0.7879, 0.2663], ["H", 0.8965, 0.4536, 0.3204], ["H", 0.8489, 0.004, 0.2586], ["H", 0.2508, 0.1827, 0.8212], ["H", 0.9064, 0.2407, 0.9334], ["H", 0.7439, 0.4496, 0.8856], ["H", 0.7575, 0.988, 0.8292]]}, "definitions": "The barrier for holes is the channel's valence edge less the insulator's, and that for electrons is the insulator's conduction edge less the channel's. By our own rule, the glass's valence edge passes over one filled level for every 20 anions, which in oxides usually puts it 0.2 to 0.7 eV under the highest, and with nitrogen can put it further. Its conduction edge passes over up to as many empty levels that are spread over fewer than ten atoms.", "run_times": ["r²SCAN and HSE06 on the channel in our DFT code, 2 runs (3 to 12 atoms): 8 to 30 s each on 16 vCPUs (AMD EPYC, Intel Xeon).", "melt, quench and vibrations of the glass with PET-MAD, 6 runs (108 atoms): 1,836 to 2,384 s each on 4 vCPUs (AMD EPYC).", "r²SCAN relaxation of the glass in our DFT code, 6 runs (108 atoms): 117 to 609 s each on 16 vCPUs (AMD EPYC, Intel Xeon).", "levels of the glass in our DFT code, once with HSE06 and twice with dielectric-dependent PBE0, 6 runs (108 atoms): 247 to 283 s each on 16 vCPUs (AMD EPYC).", "melt and quench of the film with PET-MAD, 16 runs (128 atoms): 1,323 to 2,330 s each on 4 vCPUs (AMD EPYC).", "relaxation of the sheet on the film with PET-MAD and D3, 16 runs (164 atoms): 304 to 668 s each on 4 vCPUs (AMD EPYC).", "r²SCAN+rVV10 relaxation of the stack in our DFT code, 16 runs (164 atoms): 57 to 151 s each on 16 vCPUs (AMD EPYC, Intel Xeon)."]}